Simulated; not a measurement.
{"formula": "Mg5In2Si2", "space_group": "Cmce", "property": "relaxed structure and formation energy", "method": {"name": "r²SCAN", "program": "dft", "known_error": "On alloys and other crystals with few anions or none in our tests, it missed measured formation enthalpies by 0.05 eV per atom and volumes by 1.5% on average. Its competing phases and elements may have used any of our builds. Put on one zero, their energies agreed within 0.13 meV per atom in nine of ten, but about one magnetic run in fifty ended in another state."}, "notes": ["A learned potential took the relaxation's first steps, and DFT finished it. No distortion of lower symmetry was looked for, except any that an order of spins or orbitals brings, so the crystal may be unstable against one.", "The hull is built from a list of measured and predicted phases of these elements, in the same method. Most of those were relaxed by a learned potential and then loosely by DFT, which in a few left the potential's cell as it was.", "The states at the Fermi level are averaged over about 0.1 eV.", "A label such as Mg1 counts that element's sites, in the structure's order.", "Our list of phases has no other structure of this formula, so none was compared."], "values": {"formation_energy_eV_per_atom": -0.094, "energy_above_hull_meV_per_atom": 77, "cohesive_energy_eV_per_atom": 2.61, "band_gap_eV": 0.0, "states_at_fermi_level_per_eV_per_atom": 0.27, "unenhanced_sommerfeld_coefficient_mJ_per_K2_per_mol_of_atoms": 0.63, "density_g_per_cm3": 3.55, "volume_Å3_per_atom": 21.16, "magnetic_order": "none", "dimensions_of_bonding": 3, "is_polar": false, "nearest_neighbours_Å": {"Si–Si": 2.33, "Mg–Si": 2.68, "Mg–In": 3.01}, "neighbours": {"Mg1": "4 Si at 2.68 Å and 8 Mg (4 at 3.18 and 4 at 3.19 Å)", "Mg2": "3 Si (1 at 2.75 and 2 at 2.89 Å), 3 In (1 at 3.01, 1 at 3.10 and 1 at 3.11 Å) and 7 Mg at 3.18 to 3.50 Å", "In": "6 Mg (2 at 3.01, 2 at 3.10 and 2 at 3.11 Å) and 4 In at 3.43 Å", "Si": "1 Si at 2.33 Å and 8 Mg (2 at 2.68, 2 at 2.75 and 4 at 2.89 Å)"}, "lowest_mixture_of_other_formulas": [{"formula": "Mg2Si", "space_group": "Fm-3m", "share_of_atoms": 0.667, "formation_energy_eV_per_atom": -0.204, "structure_is_from": "the Materials Project"}, {"formula": "Mg2In5", "space_group": "P4/mbm", "share_of_atoms": 0.222, "formation_energy_eV_per_atom": -0.096, "structure_is_by_analogy": true}, {"formula": "Mg3In4", "space_group": "Cmmm", "share_of_atoms": 0.111, "formation_energy_eV_per_atom": -0.123, "structure_is_by_analogy": true}], "energy_above_that_mixture_meV_per_atom": 77}, "structure": {"cell": {"a": 16.694, "b": 6.757, "c": 6.752}, "sites": [["Mg", "4a", 0, 0, 0], ["Mg", "16g", 0.1198, 0.1807, 0.3186], ["In", "8d", 0.2322, 0, 0], ["Si", "8f", 0, 0.1219, 0.6216]], "relaxed_in": "r²SCAN", "before_relaxation": {"source": "a calculated one from the Alexandria database", "space_group": "Cmce", "cell": {"a": 16.939, "b": 6.821, "c": 6.718}, "sites": [["Mg", "4a", 0, 0, 0], ["Mg", "16g", 0.1189, 0.1804, 0.3204], ["In", "8d", 0.2317, 0, 0], ["Si", "8f", 0, 0.1228, 0.6228]]}}, "notes_on_the_results": {"notes": ["The formation energy is relative to hcp Mg, tetragonal In and diamond Si.", "No moments survive from a start with parallel spins.", "Its electrons could fill whole bands, but these overlap the next by at least 1.22 eV."]}, "run_times": {"relaxation_and_ground_state": ["The learned potential PET-MAD, first guess at the structure, which DFT may not use (18 atoms): 17 s on 4 vCPUs (AMD EPYC).", "r²SCAN single point, 2 runs (18 atoms): 16 s (120 k-points, light settings) and 43 s (36 k-points, spin-polarised) on 4 vCPUs (Intel Xeon).", "r²SCAN single point, 2 runs (18 atoms): 14 s (120 k-points, spin-polarised, light settings) and 18 s (270 k-points) on 16 vCPUs (Intel Xeon).", "r²SCAN relaxation, 2 runs (18 atoms): 8 s (120 k-points, 6 steps) and 13 s (270 k-points, 5 steps) on 16 vCPUs (AMD EPYC).", "r²SCAN single point with band energies (18 atoms, 120 k-points, bands at 118 k-points): 26 s on 16 vCPUs (Intel Xeon).", "Together these used 26 vCPU-minutes."]}}